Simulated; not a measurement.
{"formula": "NdAlGe", "space_group": "I4_1md", "property": "relaxed structure and ground state", "method": {"name": "RPBE", "program": "our DFT code", "in_general": "The crystal is relaxed with density functional theory in our DFT code, a plane-wave PAW code, using RPBE, a GGA functional, with spin. DFT starts from a learned potential's guess (PET-MAD or PET-OMat) where that lies near the starting structure, and from the starting structure too where the guess goes far. A few collinear magnetic orders are tried wherever a moment survives, and the relaxation keeps the starting symmetry unless such an order lowers it. All this is at 0 K, for perfectly ordered crystals, without zero-point energy, spin–orbit coupling, a Hubbard U or long-range dispersion forces.", "caveats": ["Holding 4f in the core can leave false steps in formation energy against La and Lu, which keep it in the valence. We haven't measured them in RPBE. A frozen 4f shell overstates the lanthanides' contraction. In our r²SCAN tests against measured cells, insulators' volumes were typically 2% too large with Pr or Nd and 1 to 2% too small with Dy to Tm, against 0.5% too large with Y, La or Lu.", "Our PAW files hold the 4f electrons of Nd in the core, as those of a trivalent ion, so its 4f moments and levels are left out unless a method treats that shell by name."]}, "notes": ["Nd is calculated as trivalent, with its 4f electrons held in the core, so their moment and levels are left out. Its PAW file is pslibrary's, regenerated by Quantum ESPRESSO 7.5's atomic code with an added f projector that was set by agreement with VASP.", "Holding 4f in the core can leave false steps in formation energy against La and Lu, which keep it in the valence. We haven't measured them in RPBE. A frozen 4f shell overstates the lanthanides' contraction. In our r²SCAN tests against measured cells, insulators' volumes were typically 2% too large with Pr or Nd and 1 to 2% too small with Dy to Tm, against 0.5% too large with Y, La or Lu."], "values": {"volume_Å3_per_atom": 23.03, "density_g_per_cm3": 5.86, "formation_energy_eV_per_atom": -0.656, "band_gap_eV": 0.0, "magnetic_order_without_4f_moments": "none"}, "structure": {"cell": {"a": 4.313, "c": 14.858}, "sites": [["Nd", "4a", 0, 0, 0], ["Al", "4a", 0, 0, 0.4158], ["Ge", "4a", 0, 0, 0.582]], "relaxed_in": "RPBE", "starting_structure": "a calculated one from the Materials Project", "before_relaxation": {"space_group": "I4_1md", "cell": {"a": 4.268, "c": 14.655}, "sites": [["Nd", "4a", 0, 0, 0], ["Al", "4a", 0, 0, 0.416], ["Ge", "4a", 0, 0, 0.5821]]}}, "notes_on_the_results": {"notes": ["Relaxed NdAlGe: space group I4_1md, 6 atoms in the primitive cell, 23.03 Å³ per atom, 5.86 g/cm³", "Neighbours: Nd has 6 Al (2 at 3.27 and 4 at 3.30 Å) and 6 Ge (4 at 3.28 and 2 at 3.30 Å). Al has 3 Ge (1 at 2.47 and 2 at 2.49 Å) and 6 Nd (2 at 3.27 and 4 at 3.30 Å). Ge has 3 Al (1 at 2.47 and 2 at 2.49 Å) and 6 Nd (4 at 3.28 and 2 at 3.30 Å).", "Formation energy: −0.656 eV per atom, from double hcp Nd (space group P6_3/mmc), fcc Al (space group Fm-3m) and Ge (space group Fd-3m).", "Magnetism: no moments. No lower state came from starting with parallel spins. Nd's 4f moment is left out, since its 4f electrons are held in the core.", "Band gap (RPBE): none, as the valence and conduction bands overlap, by at least 0.24 eV. The density of states at the Fermi level, averaged over about 0.1 eV, is 0.09 per eV per atom."]}, "run_times": {"this_calculation": ["Our DFT code, RPBE single point, 5 runs (6 atoms): from 4 s (64 k-points, spin-polarised) to 12 s (243 k-points, spin-polarised, light settings) on 4 vCPUs (AMD EPYC), summing to 33 s.", "Our DFT code, RPBE relaxation, 2 runs (6 atoms): 9 s (288 k-points, 3 steps) and 12 s (147 k-points, 5 steps) on 4 vCPUs (AMD EPYC).", "Our DFT code, RPBE single point with band energies, 3 runs (6 atoms, 400 k-points): from 5 s (bands at 11 k-points) to 14 s (bands at 172 k-points) on 4 vCPUs (AMD EPYC), summing to 25 s.", "Our DFT code, RPBE single point with band energies (6 atoms, 400 k-points, bands at 546 k-points): 8 s on 16 vCPUs (AMD EPYC).", "Together these used 7.4 vCPU-minutes."]}}